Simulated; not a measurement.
{"material": "amorphous SiO₂/largely crystalline HfO₂ with an oxide layer of 50% Ba and 50% In, at 3.6×10¹⁴ cations/cm²", "family": "thinner and thicker dipole layers between amorphous silica and largely crystalline hafnia", "design": {"dopant": "Ba", "codopant": "In", "share": 50, "cations": 4}, "added_cations_1e14_per_cm2": {"Ba": 1.81, "In": 1.81}, "method": "Learned potentials made this structure. NEP89 quenched the two films, and PET-MAD relaxed them, and then, with every mass set to 25 u, melted the middle of the stack at 5000 K, held it at 3200 K for 4.5 ps, cooled it to 1400 K in 9 ps and then to 100 K, and relaxed it. r²SCAN at 500 eV (PAW, Γ point, dipole correction) then relaxed it for up to 12 steps, towards 0.12 eV/Å. Atoms tagged 0 stayed where the potentials put them, and those tagged 2 moved as one body. The undoped stacks' and crystalline oxides' values were calculated beforehand in the DFT code, with the same PAW files. A threshold shift is the vacuum step of a blank, which is the same stack with a layer of HfO₂, less this stack's. The blank's layer has as many cations as this one. What HSE06 adds to the blank is taken from a blank with eight. No cell was tested for whether bonds still join the silica to the hafnia.", "check_against_measurements": "At this dose the method failed its check. With La, Al and Y, mean shifts from the blank were 0.165 V off, where predicting no shift gives 0.166, though the three came out in the measured order. From the stack with no layer, which wasn't the check's zero, they were 0.05 V off. The measured values were interpolated or scaled from other doses, and the other elements and quantities are unchecked at this one. No measured shift was compared for Ba. No measured shift was compared for In.", "limits": "There is no silicon channel, gate metal or fixed charge, and the layer was put at the interface by hand. The potentials have no explicit long-range electrostatics. PET-MAD's energies favour large dipoles more than r²SCAN's do, so it probably exaggerates differences between layers. The slab's free faces can set its gap. The melt's height is fixed by an assumed volume for each oxide, which the added thickness mostly repeats.", "note": "This is one small glass. Its step scatters from glass to glass by 0.6 to 1.2 V, depending on the layer, so only the mean of many is a prediction. A state's shares are as the DFT code divides it among the atoms, and another division would give other shares.", "zero_of_the_shifts": "The blank only adds HfO₂ to HfO₂, which should shift nothing, yet its vacuum step lies 0.21 ± 0.05 V from that of the stack with no layer, for an unknown cause. So the zero of these shifts is unsure by about that much, and those from the blank were mostly more negative than the measured ones.", "threshold_shift_of_all_cells_V": {"mean": -0.468, "standard_error": 0.082, "cells": 128, "mean_from_the_stack_with_no_layer": -0.255}, "r2SCAN": {"vacuum_step_hafnia_less_silica_eV": -1.462, "slab_gap_eV": 4.224, "highest_filled_state_shares": {"O": 0.94, "Si": 0.03, "Hf": 0.01, "Ba": 0.01, "In": 0.0}, "lowest_empty_state_shares": {"O": 0.53, "Si": 0.05, "Hf": 0.26, "Ba": 0.02, "In": 0.14}, "threshold_shift_V": 0.274, "largest_force_left_eV_per_angstrom": 0.111, "dopants": {"Ba": {"effective_coordination_number": 5.55, "oxygen_bond_angstrom": 2.661, "share_of_its_oxygens_on_Si": 0.6, "share_of_its_oxygens_on_Hf": 0.67}, "In": {"effective_coordination_number": 4.29, "oxygen_bond_angstrom": 2.064, "share_of_its_oxygens_on_Si": 0.89, "share_of_its_oxygens_on_Hf": 0.44}}, "Si_O_Si_bridges": 39, "oxygens_on_one_Si": 18, "O_O_bonds": 0}, "structure_from_the_learned_potentials": {"cell_angstrom": [10.5, 10.5, 28.0], "elements": "O O O O O O Si O O O O O Si Si O O Si O O Si O O Si Si O O O Si O Si Si O O O O O Si O O O Si O O Si Si Si O Si Si Si Si Si O O Si Si O O O O O Si O O Si O O O O O O O Hf O Hf Hf O Hf Hf Hf O Hf O O O O O O O Hf Hf O Hf Hf O O O O Hf O O O Hf O O O O Hf O O O O O Hf O O O Hf Hf Hf O Hf O O O Hf Hf O O O O O O O O O O Hf Hf O O O Hf O O Ba In O O Ba O In O", "tags": "110111010000111101000011111101010110011010100010111110011111100110000001211121212222122121212111212211212112111221112111122221221122122221211122111111111", "positions_angstrom": [[9.176, 6.384, 12.182], [3.38, 8.086, 14.216], [5.738, 10.232, 6.288], [7.318, 2.149, 14.13], [3.571, 3.993, 16.51], [4.081, 1.114, 10.858], [6.43, 6.566, 7.517], [3.918, 3.557, 12.03], [1.25, 0.537, 7.401], [0.655, 1.933, 5.281], [3.642, 8.702, 6.727], [6.142, 5.999, 9.038], [3.427, 2.011, 12.039], [5.174, 6.868, 10.034], [10.029, 1.36, 9.127], [9.742, 4.652, 16.764], [0.728, 7.141, 7.918], [2.217, 1.765, 9.427], [9.621, 7.134, 5.371], [8.644, 1.46, 8.256], [10.139, 5.967, 7.675], [3.02, 0.403, 5.608], [5.281, 4.333, 11.675], [7.516, 3.67, 13.749], [5.65, 10.242, 12.403], [8.112, 1.804, 11.319], [0.458, 4.369, 11.679], [9.435, 4.92, 11.721], [0.461, 9.756, 5.176], [4.924, 8.149, 14.752], [0.999, 1.764, 8.438], [4.796, 5.792, 11.188], [2.16, 6.698, 7.265], [1.027, 7.473, 9.494], [6.058, 3.433, 10.603], [4.944, 6.432, 6.802], [1.363, 0.512, 5.785], [7.624, 2.531, 8.856], [7.969, 9.078, 12.335], [7.773, 0.113, 8.03], [3.257, 0.5, 9.593], [8.379, 9.39, 5.859], [10.278, 0.99, 13.366], [7.14, 9.61, 6.916], [4.124, 10.233, 6.666], [3.674, 7.267, 7.437], [6.303, 4.402, 12.953], [10.28, 2.947, 6.266], [1.87, 7.833, 13.66], [6.361, 8.839, 12.198], [1.361, 8.612, 10.627], [7.601, 3.007, 10.376], [10.387, 2.039, 17.211], [0.056, 8.493, 7.322], [9.87, 8.713, 5.869], [8.15, 4.398, 16.527], [0.093, 9.509, 10.932], [1.879, 7.86, 12.026], [1.306, 6.511, 14.468], [5.986, 7.878, 13.512], [7.781, 4.721, 14.986], [9.252, 5.818, 6.319], [8.962, 2.128, 6.804], [5.873, 8.114, 10.813], [0.284, 0.019, 14.594], [9.746, 4.379, 5.675], [3.961, 7.389, 9.032], [6.796, 8.162, 7.58], [7.65, 5.815, 6.724], [4.055, 0.388, 8.159], [0.745, 3.134, 7.581], [2.547, 9.61, 10.03], [5.09, 6.694, 21.294], [8.591, 4.321, 19.175], [5.057, 0.484, 17.351], [1.197, 5.682, 16.353], [5.09, 2.81, 22.767], [8.674, 0.882, 17.2], [3.34, 4.106, 22.397], [3.069, 2.319, 15.378], [1.59, 2.81, 22.77], [6.842, 9.357, 22.395], [10.34, 0.327, 21.009], [6.84, 2.856, 20.813], [6.911, 5.141, 17.342], [5.093, 8.062, 22.765], [5.09, 0.002, 22.819], [5.019, 1.796, 15.795], [3.338, 2.855, 20.812], [0.527, 2.964, 13.061], [3.34, 9.356, 22.395], [9.844, 9.992, 18.145], [6.838, 4.106, 22.397], [10.252, 3.359, 18.749], [4.95, 4.137, 18.729], [1.556, 4.22, 18.231], [3.34, 0.328, 21.005], [8.492, 1.747, 19.123], [8.588, 6.692, 21.295], [10.344, 8.106, 20.809], [1.498, 6.874, 19.262], [0.79, 9.049, 14.075], [10.341, 9.354, 22.396], [7.745, 2.838, 16.929], [3.342, 5.578, 21.008], [6.948, 10.497, 17.294], [4.45, 9.309, 18.118], [1.59, 6.692, 21.293], [1.536, 0.681, 15.465], [3.046, 1.487, 17.298], [5.196, 9.637, 15.374], [8.591, 8.061, 22.766], [8.59, 0.003, 22.824], [6.926, 3.36, 18.837], [1.535, 3.502, 14.672], [0.107, 7.186, 16.846], [10.341, 2.854, 20.815], [1.202, 0.516, 17.627], [10.422, 8.044, 18.672], [3.223, 3.069, 18.656], [9.492, 10.362, 15.549], [5.092, 1.443, 21.295], [3.342, 8.105, 20.81], [1.59, 5.252, 22.82], [5.09, 5.252, 22.822], [4.764, 5.541, 17.183], [1.59, 1.442, 21.297], [8.592, 2.811, 22.77], [5.326, 6.999, 15.849], [5.148, 1.654, 19.017], [8.587, 5.252, 22.823], [6.839, 5.578, 21.007], [2.927, 6.544, 17.07], [6.844, 8.107, 20.81], [1.59, 8.06, 22.764], [6.843, 0.33, 21.007], [1.591, 0.001, 22.823], [3.202, 7.874, 18.68], [10.339, 4.106, 22.399], [1.83, 1.967, 12.037], [4.867, 6.696, 18.932], [8.813, 7.069, 19.185], [8.592, 1.443, 21.298], [10.338, 5.578, 21.009], [1.525, 1.738, 19.221], [8.828, 7.448, 14.251], [9.149, 0.129, 11.658], [8.519, 4.346, 10.519], [1.763, 9.257, 18.266], [6.887, 8.067, 18.129], [3.801, 1.57, 13.582], [5.773, 0.804, 14.093], [8.999, 3.814, 13.012]]}, "structure_after_r2SCAN": {"cell_angstrom": [10.5, 10.5, 28.0], "elements": "O O O O O O Si O O O O O Si Si O O Si O O Si O O Si Si O O O Si O Si Si O O O O O Si O O O Si O O Si Si Si O Si Si Si Si Si O O Si Si O O O O O Si O O Si O O O O O O O Hf O Hf Hf O Hf Hf Hf O Hf O O O O O O O Hf Hf O Hf Hf O O O O Hf O O O Hf O O O O Hf O O O O O Hf O O O Hf Hf Hf O Hf O O O Hf Hf O O O O O O O O O O Hf Hf O O O Hf O O Ba In O O Ba O In O", "tags": "110111010000111101000011111101010110011010100010111110011111100110000001211121212222122121212111212211212112111221112111122221221122122221211122111111111", "positions_angstrom": [[8.9, 6.359, 12.25], [3.17, 8.074, 14.216], [5.738, 10.232, 6.288], [7.116, 2.103, 14.165], [3.288, 3.975, 16.492], [3.98, 1.073, 10.89], [6.43, 6.566, 7.517], [3.729, 3.544, 11.92], [1.25, 0.537, 7.401], [0.655, 1.933, 5.281], [3.642, 8.702, 6.727], [6.142, 5.999, 9.038], [3.238, 2.003, 11.992], [5.151, 6.844, 10.028], [10.026, 1.377, 9.129], [9.454, 4.615, 16.767], [0.728, 7.141, 7.918], [2.235, 1.792, 9.394], [9.621, 7.134, 5.371], [8.644, 1.46, 8.256], [10.139, 5.967, 7.675], [3.02, 0.403, 5.608], [5.125, 4.272, 11.601], [7.317, 3.616, 13.738], [5.467, 10.194, 12.416], [7.971, 1.769, 11.288], [0.256, 4.413, 11.703], [9.22, 4.919, 11.757], [0.461, 9.756, 5.176], [4.711, 8.131, 14.748], [0.999, 1.764, 8.438], [4.711, 5.758, 11.14], [2.16, 6.698, 7.265], [0.993, 7.457, 9.494], [5.911, 3.376, 10.528], [4.944, 6.432, 6.802], [1.363, 0.512, 5.785], [7.595, 2.523, 8.824], [7.821, 9.086, 12.415], [7.773, 0.113, 8.03], [3.219, 0.484, 9.578], [8.379, 9.39, 5.859], [10.081, 0.961, 13.331], [7.14, 9.61, 6.916], [4.124, 10.233, 6.666], [3.674, 7.267, 7.437], [6.103, 4.299, 12.913], [10.28, 2.947, 6.266], [1.666, 7.822, 13.65], [6.224, 8.813, 12.236], [1.259, 8.625, 10.604], [7.469, 2.977, 10.343], [10.09, 2.014, 17.173], [0.056, 8.493, 7.322], [9.87, 8.713, 5.869], [7.86, 4.379, 16.515], [-0.038, 9.504, 10.854], [1.726, 7.886, 12.022], [1.088, 6.501, 14.451], [5.8, 7.85, 13.533], [7.536, 4.69, 14.963], [9.252, 5.818, 6.319], [8.962, 2.128, 6.804], [5.826, 8.079, 10.834], [0.056, -0.004, 14.566], [9.746, 4.379, 5.675], [3.961, 7.389, 9.032], [6.796, 8.162, 7.58], [7.65, 5.815, 6.724], [4.055, 0.388, 8.159], [0.745, 3.134, 7.581], [2.448, 9.622, 9.999], [4.763, 6.677, 21.26], [8.275, 4.298, 19.16], [4.759, 0.466, 17.339], [0.933, 5.656, 16.334], [4.762, 2.793, 22.733], [8.383, 0.861, 17.161], [3.012, 4.089, 22.363], [2.814, 2.315, 15.354], [1.263, 2.793, 22.735], [6.514, 9.34, 22.36], [10.013, 0.31, 20.974], [6.512, 2.839, 20.778], [6.609, 5.118, 17.308], [4.765, 8.045, 22.731], [4.762, -0.015, 22.785], [4.757, 1.777, 15.782], [3.011, 2.838, 20.778], [0.336, 2.937, 12.995], [3.013, 9.339, 22.36], [9.524, 9.968, 18.118], [6.51, 4.089, 22.363], [9.937, 3.337, 18.716], [4.641, 4.13, 18.718], [1.258, 4.196, 18.208], [3.013, 0.311, 20.971], [8.197, 1.731, 19.09], [8.261, 6.675, 21.261], [10.016, 8.089, 20.774], [1.176, 6.856, 19.226], [0.575, 9.028, 14.062], [10.013, 9.337, 22.362], [7.46, 2.824, 16.913], [3.014, 5.562, 20.974], [6.654, 10.498, 17.324], [4.124, 9.292, 18.07], [1.262, 6.675, 21.258], [1.292, 0.672, 15.436], [2.752, 1.474, 17.271], [4.978, 9.618, 15.368], [8.263, 8.044, 22.732], [8.262, -0.014, 22.79], [6.616, 3.343, 18.816], [1.294, 3.486, 14.617], [-0.187, 7.148, 16.801], [10.014, 2.837, 20.781], [0.908, 0.497, 17.588], [10.107, 8.024, 18.633], [2.927, 3.043, 18.632], [9.266, 10.33, 15.526], [4.764, 1.426, 21.26], [3.014, 8.088, 20.776], [1.262, 5.235, 22.786], [4.762, 5.235, 22.787], [4.472, 5.524, 17.168], [1.263, 1.425, 21.262], [8.264, 2.794, 22.735], [5.075, 6.988, 15.859], [4.823, 1.64, 19.001], [8.259, 5.235, 22.789], [6.511, 5.561, 20.973], [2.639, 6.527, 17.047], [6.516, 8.09, 20.775], [1.262, 8.043, 22.73], [6.515, 0.313, 20.972], [1.264, -0.016, 22.788], [2.885, 7.86, 18.649], [10.012, 4.089, 22.364], [1.641, 1.946, 11.965], [4.558, 6.69, 18.913], [8.5, 7.051, 19.14], [8.265, 1.426, 21.264], [10.01, 5.561, 20.975], [1.211, 1.711, 19.184], [8.622, 7.444, 14.328], [8.997, 0.077, 11.623], [8.34, 4.336, 10.537], [1.442, 9.232, 18.23], [6.574, 8.061, 18.097], [3.591, 1.599, 13.55], [5.537, 0.79, 14.085], [8.8, 3.768, 13.016]]}, "run_times": ["melt and quench of 2 cells with the learned potential PET-MAD, 64 runs (153 atoms): 2,117 to 4,718 s each on 4 vCPUs (AMD EPYC, Intel Xeon).", "r²SCAN relaxation, 128 runs (153 atoms): 93 to 873 s each on 16 vCPUs (AMD EPYC, Intel Xeon).", "HSE06 single point, 4 runs (153 atoms): 339 to 853 s each on 16 vCPUs (AMD EPYC, Intel Xeon)."]}